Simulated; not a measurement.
{"series": "Ions by the loss of H from MH2(NMe3), in the gas", "what_changes": "the central atom, M", "about": "These values are gathered from the members' own records, and the series may have further members that aren't given here. A pair of members is compared in the methods that have both. The methods disagree on it if two put it in opposite orders, each by more than any stated margin, and it's otherwise too close to tell if one is within that margin. Signs are counted likewise. A percentage is null where the mean size is within the margin. Agreement between methods doesn't show that they're right.", "quantities": [{"quantity": "the threshold at 0 K of dissociative attachment, with the electron on what is lost, in eV", "methods_and_checks": ["A threshold is the least energy that an electron has to bring for the parts at rest, with no barrier or resonance calculated, and a negative one means that the step gives out energy. Single points in PySCF, in a triple-zeta basis with diffuse functions (quadruple zeta for CCSD(T)), on ωB97X-D3(BJ) structures, with a shared spin–orbit shift and, unless the value is vertical, zero-point energy. A member may never have been made. Each ion has the lowest form that any start reached. Other isomers weren't searched for, and may lie lower. Thresholds of attachment aren't checked against measurements."], "members": [{"member": "e⁻ + BH2(NMe3) → BH(NMe3) + H⁻", "note": "The methods disagree on the spin of BH(NMe3): the triplet is lower in r²SCAN-D4, by up to 0.16 eV. The relaxed BH(NMe3) is taken as the singlet in every method.", "ωB97M-V": 3.3, "PBE0-D3(BJ)": 3.68, "r²SCAN-D4": 3.72, "B2GP-PLYP-D3(BJ)": 3.64, "CCSD(T)": 3.34}, {"member": "e⁻ + AlH2(NMe3) → AlH(NMe3) + H⁻", "ωB97M-V": 1.62, "PBE0-D3(BJ)": 1.96, "r²SCAN-D4": 2.08, "B2GP-PLYP-D3(BJ)": 2.0, "CCSD(T)": 1.8}, {"member": "e⁻ + GaH2(NMe3) → GaH(NMe3) + H⁻", "ωB97M-V": 1.18, "PBE0-D3(BJ)": 1.39, "r²SCAN-D4": 1.48, "B2GP-PLYP-D3(BJ)": 1.45, "CCSD(T)": 1.3}, {"member": "e⁻ + InH2(NMe3) → InH(NMe3) + H⁻", "ωB97M-V": 0.94, "PBE0-D3(BJ)": 1.05, "r²SCAN-D4": 1.1, "B2GP-PLYP-D3(BJ)": 1.03, "CCSD(T)": 0.92}, {"member": "e⁻ + SiH2(NMe3) → SiH(NMe3) + H⁻", "ωB97M-V": 2.62, "PBE0-D3(BJ)": 2.57, "r²SCAN-D4": 2.49, "B2GP-PLYP-D3(BJ)": 2.73, "CCSD(T)": 2.61}, {"member": "e⁻ + GeH2(NMe3) → GeH(NMe3) + H⁻", "ωB97M-V": 2.26, "PBE0-D3(BJ)": 2.31, "r²SCAN-D4": 2.26, "B2GP-PLYP-D3(BJ)": 2.44, "CCSD(T)": 2.33}, {"member": "e⁻ + SnH2(NMe3) → SnH(NMe3) + H⁻", "ωB97M-V": 2.03, "PBE0-D3(BJ)": 2.07, "r²SCAN-D4": 2.01, "B2GP-PLYP-D3(BJ)": 2.17, "CCSD(T)": 2.06}], "agreement": {"margin": 0.05, "all methods": {"on_each_member's_sign": {"agree": 7, "disagree": 0}, "on_each_pair's_order": {"agree": 20, "disagree": 1}}, "PBE0-D3(BJ) against ωB97M-V": {"on_each_member's_sign": {"agree": 7, "disagree": 0}, "on_each_pair's_order": {"agree": 21, "disagree": 0}, "mean_difference": 0.154, "mean_absolute_difference_as_percent_of_the_mean_size": 8.5, "mean_absolute_difference_in_changes_between_members_as_percent_of_their_mean_size": 19.3}, "r²SCAN-D4 against ωB97M-V": {"on_each_member's_sign": {"agree": 7, "disagree": 0}, "on_each_pair's_order": {"agree": 20, "disagree": 1}, "mean_difference": 0.17, "mean_absolute_difference_as_percent_of_the_mean_size": 10.7, "mean_absolute_difference_in_changes_between_members_as_percent_of_their_mean_size": 27.8}, "B2GP-PLYP-D3(BJ) against ωB97M-V": {"on_each_member's_sign": {"agree": 7, "disagree": 0}, "on_each_pair's_order": {"agree": 21, "disagree": 0}, "mean_difference": 0.216, "mean_absolute_difference_as_percent_of_the_mean_size": 10.8, "mean_absolute_difference_in_changes_between_members_as_percent_of_their_mean_size": 13.8}, "CCSD(T) against ωB97M-V": {"on_each_member's_sign": {"agree": 7, "disagree": 0}, "on_each_pair's_order": {"agree": 21, "disagree": 0}, "mean_difference": 0.0586, "mean_absolute_difference_as_percent_of_the_mean_size": 3.4, "mean_absolute_difference_in_changes_between_members_as_percent_of_their_mean_size": 8.5}}}, {"quantity": "the threshold at 0 K of dissociative ionisation, in eV", "methods_and_checks": ["A threshold is the least energy that an electron has to bring for the parts at rest, with no barrier or resonance calculated, and a negative one means that the step gives out energy. Single points in PySCF, in a triple-zeta basis with diffuse functions (quadruple zeta for CCSD(T)), on ωB97X-D3(BJ) structures, with a shared spin–orbit shift and, unless the value is vertical, zero-point energy. A member may never have been made. Each ion has the lowest form that any start reached. Other isomers weren't searched for, and may lie lower. The check that follows covers only the members that are marked as within it. On 16 measured thresholds of dissociative ionisation (of halomethanes, three hydrides and three carbonyls), ωB97M-V is off by a mean of 0.25 eV (2.1%), which passes the limit of 3% that was set beforehand, as do its trends."], "members": [{"member": "e⁻ + BH2(NMe3) → BH(NMe3)⁺ + H + 2 e⁻", "ωB97M-V": 9.77, "PBE0-D3(BJ)": 9.72, "r²SCAN-D4": 9.79, "B2GP-PLYP-D3(BJ)": 9.63, "CCSD(T)": 9.8}, {"member": "e⁻ + AlH2(NMe3) → AlH(NMe3)⁺ + H + 2 e⁻", "ωB97M-V": 8.66, "PBE0-D3(BJ)": 8.65, "r²SCAN-D4": 8.75, "B2GP-PLYP-D3(BJ)": 8.59, "CCSD(T)": 8.79}, {"member": "e⁻ + GaH2(NMe3) → GaH(NMe3)⁺ + H + 2 e⁻", "ωB97M-V": 8.65, "PBE0-D3(BJ)": 8.56, "r²SCAN-D4": 8.7, "B2GP-PLYP-D3(BJ)": 8.53, "CCSD(T)": 8.72}, {"member": "e⁻ + InH2(NMe3) → InH(NMe3)⁺ + H + 2 e⁻", "ωB97M-V": 8.4, "PBE0-D3(BJ)": 8.24, "r²SCAN-D4": 8.34, "B2GP-PLYP-D3(BJ)": 8.19, "CCSD(T)": 8.37}, {"member": "e⁻ + SiH2(NMe3) → SiH(NMe3)⁺ + H + 2 e⁻", "ωB97M-V": 9.16, "PBE0-D3(BJ)": 9.21, "r²SCAN-D4": 9.33, "B2GP-PLYP-D3(BJ)": 9.1, "CCSD(T)": 9.24}, {"member": "e⁻ + GeH2(NMe3) → GeH(NMe3)⁺ + H + 2 e⁻", "ωB97M-V": 8.94, "PBE0-D3(BJ)": 8.91, "r²SCAN-D4": 9.07, "B2GP-PLYP-D3(BJ)": 8.85, "CCSD(T)": 9.01}, {"member": "e⁻ + SnH2(NMe3) → SnH(NMe3)⁺ + H + 2 e⁻", "ωB97M-V": 8.61, "PBE0-D3(BJ)": 8.52, "r²SCAN-D4": 8.66, "B2GP-PLYP-D3(BJ)": 8.45, "CCSD(T)": 8.61}], "agreement": {"margin": 0.05, "all methods": {"on_each_member's_sign": {"agree": 7, "disagree": 0}, "on_each_pair's_order": {"agree": 18, "disagree": 0, "too_close_to_tell": 3}}, "PBE0-D3(BJ) against ωB97M-V": {"on_each_member's_sign": {"agree": 7, "disagree": 0}, "on_each_pair's_order": {"agree": 18, "disagree": 0, "too_close_to_tell": 3}, "mean_difference": -0.0543, "mean_absolute_difference_as_percent_of_the_mean_size": 0.8, "mean_absolute_difference_in_changes_between_members_as_percent_of_their_mean_size": 15.5}, "r²SCAN-D4 against ωB97M-V": {"on_each_member's_sign": {"agree": 7, "disagree": 0}, "on_each_pair's_order": {"agree": 18, "disagree": 0, "too_close_to_tell": 3}, "mean_difference": 0.0643, "mean_absolute_difference_as_percent_of_the_mean_size": 0.9, "mean_absolute_difference_in_changes_between_members_as_percent_of_their_mean_size": 17.3}, "B2GP-PLYP-D3(BJ) against ωB97M-V": {"on_each_member's_sign": {"agree": 7, "disagree": 0}, "on_each_pair's_order": {"agree": 18, "disagree": 0, "too_close_to_tell": 3}, "mean_difference": -0.121, "mean_absolute_difference_as_percent_of_the_mean_size": 1.4, "mean_absolute_difference_in_changes_between_members_as_percent_of_their_mean_size": 12.4}, "CCSD(T) against ωB97M-V": {"on_each_member's_sign": {"agree": 7, "disagree": 0}, "on_each_pair's_order": {"agree": 18, "disagree": 0, "too_close_to_tell": 3}, "mean_difference": 0.05, "mean_absolute_difference_as_percent_of_the_mean_size": 0.7, "mean_absolute_difference_in_changes_between_members_as_percent_of_their_mean_size": 12.4}}}, {"quantity": "the threshold at 0 K of dissociative attachment, with the electron on what remains, in eV", "methods_and_checks": ["A threshold is the least energy that an electron has to bring for the parts at rest, with no barrier or resonance calculated, and a negative one means that the step gives out energy. Single points in PySCF, in a triple-zeta basis with diffuse functions (quadruple zeta for CCSD(T)), on ωB97X-D3(BJ) structures, with a shared spin–orbit shift and, unless the value is vertical, zero-point energy. A member may never have been made. Each ion has the lowest form that any start reached. Other isomers weren't searched for, and may lie lower. Thresholds of attachment aren't checked against measurements."], "members": [{"member": "e⁻ + AlH2(NMe3) → AlH(NMe3)⁻ (as loosely held pieces) + H", "note": "AlH(NMe3)⁻ has 1 stretched or broken Al–N bond (4.45 Å). Without the long bond, its pieces are AlH (Hirshfeld charge -0.91) and C3H9N (Hirshfeld charge -0.09). So this value isn't comparable with an intact ion's.", "ωB97M-V": 2.87, "PBE0-D3(BJ)": 2.81, "r²SCAN-D4": 2.96, "B2GP-PLYP-D3(BJ)": 2.99, "CCSD(T)": 2.94}, {"member": "e⁻ + InH2(NMe3) → InH(NMe3)⁻ (as loosely held pieces) + H", "note": "InH(NMe3)⁻ has 1 stretched or broken In–N bond (4.31 Å). Without the long bond, its pieces are InH (Hirshfeld charge -0.90) and C3H9N (Hirshfeld charge -0.10). So this value isn't comparable with an intact ion's. In ωB97M-V the form found of InH(NMe3)⁻ lies 0.84 eV above In(NMe2)⁻ and CH4, which were calculated separately, so it's at best metastable, and a loose complex of those would be lower.", "ωB97M-V": 1.83, "PBE0-D3(BJ)": 1.63, "r²SCAN-D4": 1.74, "B2GP-PLYP-D3(BJ)": 1.75, "CCSD(T)": 1.77}, {"member": "e⁻ + SiH2(NMe3) → SiH(NMe3)⁻ (as loosely held pieces) + H", "note": "SiH(NMe3)⁻ has 1 stretched or broken Si–N bond (4.78 Å). Without the long bond, its pieces are SiH (Hirshfeld charge -0.90) and C3H9N (Hirshfeld charge -0.11). So this value isn't comparable with an intact ion's. In ωB97M-V the form found of SiH(NMe3)⁻ lies 0.79 eV above Si(NMe2)⁻ and CH4, which were calculated separately, so it's at best metastable, and a loose complex of those would be lower. The singlet of SiH(NMe3)⁻ lies too close to its triplet to be sure of its spin.", "ωB97M-V": 3.36, "PBE0-D3(BJ)": 3.02, "r²SCAN-D4": 2.96, "B2GP-PLYP-D3(BJ)": 3.26, "CCSD(T)": 3.25}, {"member": "e⁻ + GeH2(NMe3) → GeH(NMe3)⁻ (as loosely held pieces) + H", "note": "GeH(NMe3)⁻ has 1 stretched or broken Ge–N bond (4.85 Å). Without the long bond, its pieces are GeH (Hirshfeld charge -0.90) and C3H9N (Hirshfeld charge -0.10). So this value isn't comparable with an intact ion's. In ωB97M-V the form found of GeH(NMe3)⁻ lies 0.54 eV above Ge(NMe2)⁻ and CH4, which were calculated separately, so it's at best metastable, and a loose complex of those would be lower.", "ωB97M-V": 2.83, "PBE0-D3(BJ)": 2.61, "r²SCAN-D4": 2.6, "B2GP-PLYP-D3(BJ)": 2.85, "CCSD(T)": 2.83}, {"member": "e⁻ + SnH2(NMe3) → SnH(NMe3)⁻ (as loosely held pieces) + H", "note": "SnH(NMe3)⁻ has 1 stretched or broken Sn–N bond (5.11 Å). Without the long bond, its pieces are SnH (Hirshfeld charge -0.90) and C3H9N (Hirshfeld charge -0.10). So this value isn't comparable with an intact ion's. In ωB97M-V the form found of SnH(NMe3)⁻ lies 0.48 eV above Sn(NMe2)⁻ and CH4, which were calculated separately, so it's at best metastable, and a loose complex of those would be lower.", "ωB97M-V": 2.37, "PBE0-D3(BJ)": 2.15, "r²SCAN-D4": 2.13, "B2GP-PLYP-D3(BJ)": 2.36, "CCSD(T)": 2.34}], "agreement": {"margin": 0.05, "all methods": {"on_each_member's_sign": {"agree": 5, "disagree": 0}, "on_each_pair's_order": {"agree": 8, "disagree": 0, "too_close_to_tell": 2}}, "PBE0-D3(BJ) against ωB97M-V": {"on_each_member's_sign": {"agree": 5, "disagree": 0}, "on_each_pair's_order": {"agree": 9, "disagree": 0, "too_close_to_tell": 1}, "mean_difference": -0.208, "mean_absolute_difference_as_percent_of_the_mean_size": 7.8, "mean_absolute_difference_in_changes_between_members_as_percent_of_their_mean_size": 16.3}, "r²SCAN-D4 against ωB97M-V": {"on_each_member's_sign": {"agree": 5, "disagree": 0}, "on_each_pair's_order": {"agree": 8, "disagree": 0, "too_close_to_tell": 2}, "mean_difference": -0.174, "mean_absolute_difference_as_percent_of_the_mean_size": 7.9, "mean_absolute_difference_in_changes_between_members_as_percent_of_their_mean_size": 31.7}, "B2GP-PLYP-D3(BJ) against ωB97M-V": {"on_each_member's_sign": {"agree": 5, "disagree": 0}, "on_each_pair's_order": {"agree": 9, "disagree": 0, "too_close_to_tell": 1}, "mean_difference": -0.01, "mean_absolute_difference_as_percent_of_the_mean_size": 2.5, "mean_absolute_difference_in_changes_between_members_as_percent_of_their_mean_size": 15.2}, "CCSD(T) against ωB97M-V": {"on_each_member's_sign": {"agree": 5, "disagree": 0}, "on_each_pair's_order": {"agree": 9, "disagree": 0, "too_close_to_tell": 1}, "mean_difference": -0.026, "mean_absolute_difference_as_percent_of_the_mean_size": 2.0, "mean_absolute_difference_in_changes_between_members_as_percent_of_their_mean_size": 11.8}}}]}